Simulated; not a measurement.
{"formula": "Ti2Ni2PtCuAl2", "space_group": "P-4m2", "property": "plasma frequency and Fermi velocity", "method": {"name": "r²SCAN", "program": "The DFT code and BoltzTraP2 26.3.1", "known_error": "In our tests on 28 metals, its plasma frequencies missed the measured ones by 13% in the median and were mostly too high, most of all in the magnets Fe and FeSn, at 1.7 and 2.6 times the measured."}, "notes": ["BoltzTraP2 interpolated the bands from 189 irreducible k-points. The sums over the Fermi surface are at 300 K, without spin–orbit coupling. The plasma frequency is Drude's, unscreened. All electrons are taken to have one mean free path λ, which isn't calculated. Correlations that make electrons heavier are left out."], "structure": {"cell": {"a": 4.205, "c": 6.07}, "sites": [["Ti", "2g", 0, 0.5, 0.2572], ["Ni", "1a", 0, 0, 0], ["Ni", "1c", 0.5, 0.5, 0.5], ["Pt", "1b", 0.5, 0.5, 0], ["Cu", "1d", 0, 0, 0.5], ["Al", "2g", 0, 0.5, 0.7425]], "relaxed_in": "r²SCAN", "starting_structure": "a calculated one from the Open Quantum Materials Database"}, "values": {"plasma_frequency_eV": 3.78, "rms_fermi_velocity_1e5_m_per_s": 3.64, "resistivity_times_mean_free_path_1e-16_ohm_m2": 13.0, "lowest_plasma_frequency_eV": 3.69, "highest_plasma_frequency_eV": 3.97, "resistivity_times_mean_free_path_along_best_axis_1e-16_ohm_m2": 12.3, "resistivity_times_mean_free_path_along_worst_axis_1e-16_ohm_m2": 13.4}, "ground_state": {"method": "r²SCAN", "program": "dft", "energy_above_hull_meV_per_atom": 44, "magnetic_order": "none"}, "notes_on_the_results": {"notes": ["The plasma frequency is 3.69 eV in the ab plane and 3.97 along c, with a root mean square of 3.78. On their own k-mesh, these sums have 0.56 states per eV and atom at the Fermi level.", "The resistivity times λ is 13.4 × 10⁻¹⁶ Ω m² in the ab plane and 12.3 along c, with a harmonic mean of 13.0."]}, "run_times": {"this_property": ["r²SCAN single point with band energies, 2 runs (8 atoms, 392 k-points): 38 s (bands at 75 k-points) and 63 s (bands at 189 k-points) on 4 vCPUs (Intel Xeon).", "r²SCAN single point with band energies (8 atoms, 392 k-points, bands at 320 k-points): 16 s on 16 vCPUs (Intel Xeon).", "BoltzTraP2, band interpolation and Boltzmann transport, 2 runs (8 atoms, 6 bands): 4 s (75 irreducible k-points) and 4 s (189 irreducible k-points) on 4 vCPUs (AMD EPYC).", "Together these used 12 vCPU-minutes."]}}